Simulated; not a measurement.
{"formula": "K3SnTe3", "space_group": "P2_1/c", "property": "relaxed structure and formation energy", "method": {"name": "r²SCAN+rVV10", "program": "dft", "known_error": "On compounds with a large volume per atom in our tests, it missed measured formation enthalpies by 0.06 eV per atom and volumes by 1.7% on average. Its competing phases and elements may have used any of our builds. Put on one zero, their energies agreed within 0.13 meV per atom in nine of ten, but about one magnetic run in fifty ended in another state."}, "notes": ["A learned potential took the relaxation's first steps, and DFT finished it. No distortion of lower symmetry was looked for, except any that an order of spins or orbitals brings, so the crystal may be unstable against one.", "The values with spin–orbit coupling rest on a further run, with no atom moved. All the others leave it out.", "The hull is built from a list of measured and predicted phases of these elements, in the same method. Most of those were relaxed by a learned potential and then loosely by DFT, which in a few left the potential's cell as it was.", "A label such as K1 counts that element's sites, in the structure's order.", "The formation energy is relative to bcc K, grey Sn and trigonal Te.", "The gap in r²SCAN+rVV10 is typically 20 to 30% too narrow, by our tests."], "values": {"formation_energy_eV_per_atom": -0.986, "energy_above_hull_meV_per_atom": 0, "cohesive_energy_eV_per_atom": 2.95, "band_gap_eV": 1.62, "gap_is_direct": false, "least_direct_gap_eV": 1.66, "density_g_per_cm3": 3.71, "volume_Å3_per_atom": 39.53, "magnetic_order": "none", "formation_energy_with_spin_orbit_eV_per_atom": -0.982, "band_gap_with_spin_orbit_eV": 1.54, "least_direct_gap_with_spin_orbit_eV": 1.59, "dimensions_of_bonding": 3, "is_polar": false, "nearest_neighbours_Å": {"Sn–Te": 2.74, "K–Te": 3.43}, "neighbours": {"K1 and K2": "6 Te at 3.45 to 3.92 Å", "K3": "7 Te at 3.43 to 4.19 Å and 2 Sn at 4.18 and 4.24 Å [distorted KTe₇ pentagonal bipyramid]", "Sn": "3 Te (1 at 2.74 and 2 at 2.75 Å) and 1 Sn at 2.84 Å [SnTe₃, with angles of 110 and 113°]", "Te1": "1 Sn at 2.75 Å and 6 K at 3.52 to 3.89 Å", "Te2": "1 Sn at 2.74 Å and 6 K (5 at 3.43 to 3.62 and 1 at 4.09 Å)", "Te3": "1 Sn at 2.75 Å and 7 K at 3.60 to 4.19 Å"}, "shortest_distances_of_other_pairs_Å": {"K–Sn": 3.86}, "lowest_mixture_of_other_formulas": [{"formula": "K2SnTe2", "space_group": "Cmc2_1", "share_of_atoms": 0.429, "formation_energy_eV_per_atom": -0.87, "structure_is_from": "Alexandria"}, {"formula": "K2SnTe3", "space_group": "Cmce", "share_of_atoms": 0.343, "formation_energy_eV_per_atom": -0.839, "structure_is_from": "the Materials Project"}, {"formula": "K5Te3", "space_group": "I4/m", "share_of_atoms": 0.229, "formation_energy_eV_per_atom": -1.177, "structure_is_from": "the Materials Project"}], "energy_above_that_mixture_meV_per_atom": -57}, "measured": ["Measured at an unlisted temperature: a = 9.590 Å, b = 13.654 Å, c = 9.606 Å and β = 116.84° (Dittmar, Zeitschrift für anorganische und allgemeine Chemie 453, 68, 1979; COD 1524260). The relaxed volume is 1.4% smaller. In the measured cell, the relaxed fractional coordinates put every atom within 0.07 Å of its measured place.", "Measured on K6Sn2Te6 (monoclinic): density 3.66 g/cm³ (X-ray density).", "Measured: volume 40.08 Å³/atom (diffraction)."], "structure": {"cell": {"a": 9.536, "b": 13.579, "c": 9.538, "beta": 116.34}, "sites": [["K", "4e", 0.003, 0.1553, 0.4883], ["K", "4e", 0.2254, 0.0658, 0.2032], ["K", "4e", 0.4407, 0.7179, 0.7979], ["Sn", "4e", 0.3464, 0.0083, 0.876], ["Te", "4e", 0.1685, 0.6341, 0.4262], ["Te", "4e", 0.2415, 0.1957, 0.8798], ["Te", "4e", 0.3553, 0.5266, 0.0964]], "relaxed_in": "r²SCAN+rVV10", "before_relaxation": {"source": "a measured one from the Crystallography Open Database", "space_group": "P2_1/c", "cell": {"a": 9.59, "b": 13.654, "c": 9.606, "beta": 116.84}, "sites": [["K", "4e", 0.0018, 0.1569, 0.4891], ["K", "4e", 0.2238, 0.0654, 0.2071], ["K", "4e", 0.4452, 0.7181, 0.7967], ["Sn", "4e", 0.3474, 0.008, 0.8778], ["Te", "4e", 0.1717, 0.6329, 0.4252], ["Te", "4e", 0.2397, 0.1921, 0.8823], ["Te", "4e", 0.3553, 0.5248, 0.1012]]}}, "notes_on_the_results": {"notes": ["Another structure of this formula, one built by analogy with a form of K₃GeTe₃, in space group C2/c, lies 6 meV per atom above the crystal.", "No moments survive from a start with parallel spins.", "The band gap is indirect, from the zone-boundary point k = (0.5, 0, 0) to a point near k = (0.25, 0, −0.5). The least direct gap lies at a point near k = (0.18, 0, −0.35). Here k is in the reciprocal axes of the conventional cell."]}, "run_times": {"relaxation_and_ground_state": ["The learned potential PET-MAD, first guess at the structure, which DFT may not use (28 atoms): 11 s on 4 vCPUs (Intel Xeon).", "r²SCAN+rVV10 single point, 2 runs (28 atoms): 31 s (8 k-points) and 84 s (12 k-points, spin-polarised) on 4 vCPUs (Intel Xeon 6975P-C).", "r²SCAN+rVV10 relaxation (28 atoms, 12 k-points, 6 steps): 4 s on one H100 GPU.", "r²SCAN+rVV10 relaxation (28 atoms, 48 k-points, 2 steps): 19 s on 16 vCPUs (AMD EPYC).", "r²SCAN+rVV10 single point with band energies (28 atoms, 12 k-points, bands at 35 k-points): 63 s on 4 vCPUs (AMD EPYC 9R45).", "r²SCAN+rVV10 single point with band energies (28 atoms, 12 k-points, bands at 32 k-points): 36 s on 16 vCPUs (Intel Xeon).", "r²SCAN+rVV10+SOC single point with band energies (28 atoms, 8 k-points, bands at 14 k-points): 39 s on 16 vCPUs (AMD EPYC).", "Together these used 38 vCPU-minutes and 4 s of an H100."]}}